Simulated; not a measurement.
{"material": "amorphous Zn₇₀Ga₁₅Si₁₅ oxide", "family": "amorphous oxide semiconductors", "design": {"base": "Zn", "second": "Ga", "second_percent": 15, "third": "Si", "third_percent": 15, "fourth": null, "fourth_percent": 0}, "nominal_atomic_percent": {"Ga": 6.74, "O": 55.06, "Si": 6.74, "Zn": 31.46}, "method": "One cell of this glass, which learned potentials quenched from the melt and DFT then relaxed. One cell's values scatter about the glass's. Springs kept the hot anions from pairing. So fast a quench leaves more disorder than a real glass has, and the composition may really crystallise or unmix. VASP then calculated the cells in r²SCAN+rVV10 at one k-point, without spin. A cell counts as relaxed if no force is over 0.15 eV/Å. A learned potential proposes how the ions follow a strain or a field, and directions in which it slides are pinned. That can leave one cell's modulus a fifth too high. The moduli are Voigt's averages, an upper bound. Neighbours are counted within 1.32 times the cation's usual distance to its three nearest anions, and their means are over the cations. The mean bond length averages each kind of bond's median. The formation energy is from the elements' crystals and molecules, whose runs had their own cutoff and k-meshes, with no correction. The electrons' responses are plain r²SCAN's. ε∞ is from our DFT code, by perturbation theory on a 3×3×3 mesh, with the cells as VASP had relaxed them. The ions' part of κ is VASP's, with Born charges from a finite field at one k-point. The spectrum is VASP's, of independent electrons on a 3×3×3 mesh, with the empty bands raised by HSE06's shift. Tauc's line is fitted where α is 30,000 to 200,000 per cm, and no gap is given where it ends well below the cells' lowest transitions. The index is at 633 nm, from our DFT code's ε∞, with that spectrum's dispersion.", "check_against_measurements": {"summary": "Against measurements on dense films and bulk glasses of oxides and oxynitrides, this method's mean error, and its root-mean-square error in a change, were: density 1% low and 5% (45 cases); Young's modulus 18% low and 21% (29 cases); index 1% high and 3% (34 cases); dielectric constant κ 3% low and 37% (76 cases); Tauc gap 13% low and 23% (31 cases, and 1 with no value). Over amorphous materials of all sorts, they were 1% high and 2% for 50 bond lengths, and 1% high and 13% for 53 coordination numbers. No formation energy or thermal conductivity was compared. Those cases had ε∞ from VASP's finite field at one k-point, so the index and κ with our DFT code's ε∞ haven't been compared with measurements.", "properties": {"density": {"bar": "met", "least_change_taken_as_resolved": "12%"}, "Young's modulus": {"bar": "missed, with an error in a change of 21% (23% among films), against a bar of 11% and 64% for predicting no change", "least_change_taken_as_resolved": "26%"}, "refractive index": {"bar": "missed, with an error in a change of 4.1% among films, against a bar of 3.5% and 19% for predicting no change", "least_change_taken_as_resolved": "7%"}, "dielectric constant κ": {"bar": "missed, with an error in a change of 37% (45% among films), against a bar of 15% and 90% for predicting no change", "least_change_taken_as_resolved": "57%"}, "mean bond length": {"bar": "missed, with an error in a change of 2.7% among films, against a bar of 2% and 22% for predicting no change", "least_change_taken_as_resolved": "4%"}, "mean coordination number": {"bar": "missed, with an error in a change of 13% (15% among films), against a bar of 10% and 69% for predicting no change", "least_change_taken_as_resolved": "17%"}}}, "atoms_in_the_cell": {"Ga": 6, "O": 54, "Si": 7, "Zn": 31}, "density_g_per_cm3": 4.746, "youngs_modulus_gpa": 75.531, "mean_coordination": 4.182, "mean_bond_length_angstrom": 1.92, "formation_energy_ev_per_atom": -1.919, "static_dielectric_constant": 10.384, "refractive_index": 1.886, "bulk_modulus_gpa": 72.677, "shear_modulus_gpa": 28.464, "electronic_dielectric_constant": 3.438, "hse06_gap_between_levels_at_gamma_ev": 2.965, "failures": [], "structure_from_the_learned_potential": {"cubic_cell_side_angstrom": 10.744, "positions_angstrom": {"Ga": [[0.384, 6.148, 1.563], [2.856, 7.553, 3.345], [6.805, 4.189, 9.069], [4.185, 3.269, 10.577], [1.019, 6.436, 9.128], [2.789, 0.524, 10.184]], "O": [[1.262, 6.95, 0.164], [5.05, 7.709, 7.26], [2.556, 7.101, 8.317], [3.224, 8.879, 2.125], [1.588, 9.892, 10.12], [7.854, 4.026, 1.821], [4.228, 0.395, 3.272], [4.124, 6.205, 3.301], [1.406, 9.376, 6.829], [7.978, 1.511, 0.831], [4.228, 8.239, 10.201], [8.983, 9.878, 2.916], [7.565, 6.693, 7.206], [4.094, 0.199, 0.653], [8.082, 3.204, 4.918], [8.705, 9.331, 7.294], [4.818, 3.151, 1.628], [8.296, 4.965, 9.966], [5.818, 9.44, 1.938], [5.222, 4.852, 6.346], [9.411, 6.802, 1.689], [10.093, 2.321, 9.907], [10.028, 7.919, 5.097], [6.219, 6.537, 1.558], [0.927, 4.669, 8.742], [5.666, 2.925, 9.612], [7.983, 0.638, 5.775], [0.3, 4.293, 1.186], [6.562, 8.551, 4.623], [7.945, 3.858, 7.651], [10.214, 7.238, 8.472], [2.984, 8.013, 5.127], [3.482, 2.85, 6.834], [3.702, 10.314, 5.881], [2.614, 2.334, 10.225], [2.106, 5.343, 5.778], [10.448, 4.298, 3.706], [3.617, 5.011, 0.107], [1.458, 10.002, 4.251], [5.73, 5.773, 8.93], [9.786, 5.355, 6.146], [4.28, 3.469, 4.326], [7.033, 1.266, 3.493], [1.279, 6.62, 3.131], [2.076, 3.365, 2.928], [8.293, 0.959, 8.379], [6.205, 10.312, 7.39], [10.625, 1.92, 2.427], [6.775, 8.15, 9.303], [5.843, 2.186, 5.891], [7.429, 5.931, 4.416], [0.201, 2.566, 6.804], [9.099, 9.54, 10.583], [3.675, 10.694, 8.624]], "Si": [[0.496, 3.368, 2.591], [4.693, 3.409, 5.871], [6.293, 7.066, 8.121], [7.795, 10.681, 7.252], [7.2, 1.852, 5.013], [4.334, 10.158, 2.032], [2.341, 9.516, 5.489]], "Zn": [[10.453, 8.47, 6.908], [3.51, 6.509, 6.556], [9.226, 8.654, 1.43], [9.987, 3.522, 5.529], [9.478, 2.506, 8.034], [2.848, 4.758, 4.081], [5.325, 9.221, 5.927], [6.023, 6.921, 3.536], [8.485, 4.656, 3.478], [2.446, 8.485, 0.372], [4.722, 5.192, 1.703], [3.959, 1.039, 7.1], [10.452, 9.473, 4.04], [3.922, 6.383, 9.609], [2.362, 9.113, 8.472], [0.968, 3.347, 10.145], [7.881, 5.804, 0.917], [5.85, 8.091, 0.504], [5.204, 9.526, 8.924], [3.679, 2.164, 3.001], [9.229, 5.483, 7.999], [0.342, 6.152, 4.976], [8.162, 7.482, 5.412], [8.768, 8.454, 9.103], [7.007, 10.001, 3.4], [6.578, 2.442, 1.722], [9.006, 1.011, 2.359], [9.004, 0.633, 10.175], [7.222, 4.853, 6.074], [1.642, 3.828, 7.043], [8.966, 3.317, 0.365]]}}, "structure_relaxed_by_dft": {"cubic_cell_side_angstrom": 10.704, "positions_angstrom": {"Ga": [[0.372, 6.098, 1.579], [2.84, 7.544, 3.358], [6.783, 4.138, 8.986], [4.159, 3.241, 10.525], [1.007, 6.423, 9.101], [2.724, 0.537, 10.146]], "O": [[1.243, 6.921, 0.18], [5.031, 7.692, 7.236], [2.537, 7.086, 8.275], [3.21, 8.864, 2.131], [1.52, 9.86, 10.078], [7.824, 3.993, 1.795], [4.283, 0.367, 3.337], [4.104, 6.188, 3.3], [1.368, 9.404, 6.809], [7.919, 1.473, 0.796], [4.186, 8.224, 10.177], [8.924, 9.844, 2.931], [7.556, 6.654, 7.185], [3.978, 0.302, 0.734], [8.084, 3.2, 4.869], [8.617, 9.248, 7.207], [4.783, 3.143, 1.62], [8.29, 4.92, 9.898], [5.8, 9.453, 1.867], [5.275, 4.87, 6.319], [9.346, 6.724, 1.708], [10.073, 2.268, 9.869], [10.001, 7.896, 5.062], [6.181, 6.504, 1.543], [0.82, 4.657, 8.681], [5.641, 2.873, 9.551], [7.974, 0.638, 5.734], [0.308, 4.242, 1.175], [6.498, 8.53, 4.594], [7.946, 3.774, 7.597], [10.174, 7.224, 8.427], [2.969, 8.04, 5.135], [3.525, 2.881, 6.865], [3.676, 10.349, 5.899], [2.582, 2.353, 10.108], [2.103, 5.33, 5.764], [10.432, 4.268, 3.681], [3.568, 4.986, 0.094], [1.454, 10.031, 4.224], [5.711, 5.736, 8.911], [9.754, 5.293, 6.123], [4.286, 3.471, 4.326], [7.011, 1.283, 3.458], [1.272, 6.589, 3.141], [2.087, 3.31, 2.922], [8.3, 0.903, 8.344], [6.153, 10.318, 7.349], [10.583, 1.87, 2.443], [6.737, 8.117, 9.273], [5.848, 2.186, 5.881], [7.454, 5.951, 4.381], [0.25, 2.493, 6.745], [9.062, 9.445, 10.57], [3.668, 10.654, 8.629]], "Si": [[0.508, 3.318, 2.578], [4.716, 3.431, 5.871], [6.272, 7.023, 8.084], [7.755, 10.631, 7.201], [7.192, 1.859, 4.982], [4.31, 10.143, 2.045], [2.324, 9.557, 5.482]], "Zn": [[10.414, 8.443, 6.875], [3.485, 6.521, 6.527], [9.159, 8.586, 1.482], [9.987, 3.465, 5.48], [9.484, 2.442, 7.982], [2.832, 4.738, 4.063], [5.262, 9.212, 5.881], [5.995, 6.863, 3.537], [8.482, 4.675, 3.425], [2.402, 8.474, 0.39], [4.684, 5.17, 1.696], [4.085, 1.072, 7.148], [10.409, 9.482, 4.049], [3.905, 6.366, 9.573], [2.337, 9.102, 8.436], [0.946, 3.355, 10.111], [7.823, 5.764, 0.872], [5.828, 8.064, 0.496], [5.177, 9.469, 8.881], [3.698, 2.132, 3.03], [9.274, 5.388, 8.002], [0.332, 6.139, 4.969], [8.114, 7.534, 5.409], [8.727, 8.401, 9.06], [6.94, 9.979, 3.379], [6.538, 2.426, 1.709], [8.935, 1.02, 2.351], [9.0, 0.575, 10.149], [7.3, 4.863, 6.036], [1.666, 3.793, 7.022], [8.898, 3.265, 0.326]]}}, "run_times": ["r²SCAN response to a field in our DFT code, 4 runs (98 to 102 atoms): 24 to 27 s each on one H100."]}